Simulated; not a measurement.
{"formula": "C10H10N4O", "space_group": "Cc", "property": "band gap", "method": {"name": "HSE06, without phonons or spin–orbit coupling, but for the values that name the coupling", "program": "dft", "known_error": ""}, "notes": ["Coordinates of k are in the reciprocal axes of the conventional cell."], "structure": {"cell": {"a": 4.47, "b": 22.922, "c": 9.219, "beta": 98.49}, "sites": [["C", "4a", 0, 0.0143, 0], ["C", "4a", 0.0055, 0.0911, 0.1785], ["C", "4a", 0.1099, 0.0374, 0.1371], ["C", "4a", 0.1042, 0.3798, 0.9845], ["C", "4a", 0.1761, 0.4016, 0.4468], ["C", "4a", 0.2295, 0.3167, 0.1729], ["C", "4a", 0.2831, 0.3292, 0.0258], ["C", "4a", 0.2846, 0.4553, 0.4051], ["C", "4a", 0.2894, 0.3785, 0.5835], ["C", "4a", 0.4374, 0.1307, 0.845], ["H", "4a", 0.0839, 0.0275, 0.4689], ["H", "4a", 0.0906, 0.1103, 0.2839], ["H", "4a", 0.0865, 0.4035, 0.8822], ["H", "4a", 0.2036, 0.4728, 0.2971], ["H", "4a", 0.2731, 0.2652, 0.3606], ["H", "4a", 0.2096, 0.3365, 0.6159], ["H", "4a", 0.2307, 0.1049, 0.8217], ["H", "4a", 0.2775, 0.0132, 0.2104], ["H", "4a", 0.3812, 0.1719, 0.8937], ["H", "4a", 0.4885, 0.2474, 0.2184], ["O", "4a", 0.1098, 0.2414, 0.5059], ["N", "4a", 0.0315, 0.3573, 0.2036], ["N", "4a", 0.3479, 0.2747, 0.2617], ["N", "4a", 0.4571, 0.3013, 0.9436], ["N", "4a", 0.4591, 0.103, 0.5894]], "relaxed_in": "r²SCAN+rVV10", "starting_structure": "a measured one from the Crystallography Open Database"}, "values": {"band_gap_eV": 3.29, "gap_type": "direct", "valence_top_at": "zone-boundary point k = (0.5, 0.5, −0.5)", "conduction_bottom_at": "zone-boundary point k = (0.5, 0.5, −0.5)", "least_direct_gap_eV": 3.29, "band_gap_with_spin_orbit_eV": 3.29}, "ground_state": {"method": "r²SCAN+rVV10", "program": "dft", "energy_above_hull_meV_per_atom": 303, "band_gap_eV": 2.07, "magnetic_order": "none"}, "notes_on_the_results": {"notes": ["Spin–orbit coupling doesn't change the gap in r²SCAN on this structure, and so is taken not to change HSE06's.", "The remaining notes are on the crystal's structure and ground state.", "Its volume ends 5% smaller than in the measured structure from which it began. The calculation leaves out thermal and zero-point expansion."]}, "run_times": {"this_property": ["HSE06 single point with band energies (50 atoms, 36 k-points, bands at 3 k-points): 37 s on 32 vCPUs (AMD EPYC).", "r²SCAN single point (50 atoms, 20 k-points): 54 s on 4 vCPUs (Intel Xeon).", "r²SCAN single point (50 atoms, 108 k-points): 17 s on 16 vCPUs (AMD EPYC).", "r²SCAN single point with band energies, 2 runs (50 atoms, 20 k-points): 17 s (bands at 33 k-points) and 27 s (bands at 82 k-points) on 16 vCPUs (AMD EPYC).", "r²SCAN+SOC single point with band energies (50 atoms, 20 k-points, with a search for the band edges over many further k-points): 80 s on 16 vCPUs (AMD EPYC).", "Together these used 61 vCPU-minutes.", "Of these, the runs added for a study of the band edges with spin–orbit coupling (methods run: r²SCAN, r²SCAN+SOC) used 41 vCPU-minutes.", "A calculation may also rest on runs that weren't added for it."]}}